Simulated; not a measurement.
{"what": "Modifying a surface, as before an etch: O replaced by 2 F, on bare rutile SnO₂(110)", "coverage": "9 exchanges in the cell, which is 7.0 per nm², or 3/2 for each (1×1) cell of the unreconstructed face", "series": "The coverage changes, through 1, 2, 3, 4, 6 and 9 in the cell.", "method": "Plane-wave PAW DFT in our DFT code, with a smooth cutoff centred on 570 eV, a Γ-centred 2×2 mesh, a dipole correction, and Gaussian smearing of 0.02 eV, extrapolated to zero. Slabs and gases were relaxed in r²SCAN+rVV10. RPBE, rev-vdW-DF2 and HSE06 are single points on the r²SCAN+rVV10 structures and lattice, and of those only rev-vdW-DF2 has dispersion. The cell keeps the untreated lattice, so a modified layer can be strained. Energies have no zero-point, thermal or spin–orbit terms, and none is a barrier. Each slab's energy had a search for lower electronic states, spin-polarised ones included (a lighter one in HSE06). Each gas is the lowest of a few shapes, in each functional's own lowest spin, which needn't be the measured ground state.", "starting_surface": "Sn₄₈O₉₆, over 128.8 Å². The slab was cut from the bulk crystal, with 4 trilayers, of which the lowest 2 are held. Its back is bare and relaxed. Binding on this face changes with the number of layers. On the bare slab, split water is bound about 0.1 eV (6%) more weakly than with five or six.", "search": "Basin hopping with short anneals, on the learned potentials PET-MAD-XS and PET-MAD-S (1.6), which have no spin, tried 28,851 structures, with the added atoms on the surface, in its bonds and beneath it. From the lowest, 200 more were tried on another learned potential. The lowest structures from other starting surfaces and with other added elements were also tried here, first on a learned potential. The surface's own atoms could move, but none was added or lost beyond the exchange, which fixes only the net composition. A structure didn't count if a molecule had come off, if two like added atoms had bonded, if one lay among the held atoms, or if it stood over 6 Å above the starting top. DFT calculated 20 of them and relaxed 17, with PET-MAD-S choosing the optimiser's steps. The lowest in this cell needn't be the real surface's form, nor one that it can reach.", "known_errors": "This surface's values haven't been checked against measurements. On elemental metals, r²SCAN+rVV10 overbound 14 measured adatoms by a mean 12% of their bonds (0.41 eV), and RPBE erred by 5%. Against nine measured enthalpies of reactions among main-group gases, the bare electronic energies were off by a mean 2% (0.16 eV) in r²SCAN+rVV10, 8% in RPBE, 5% in rev-vdW-DF2 and 2% in HSE06. Against four of tungsten's fluorides, which also lack spin–orbit coupling, r²SCAN+rVV10 overbound by a mean 7% (0.9 eV). Removal energies haven't been checked against measurements, and aren't etch rates. They can jump by several eV between coverages, with how well the hole heals. Of about 1,600 whose remaining atoms another calculation also reached, a fifth were over 10% lower with the rest in its lowest known form. RPBE's removal energies can be far below the others'. In one test each on Si, TiN and HfO₂, relaxing the slabs in RPBE at its own volume raised them by 1, 5 and 19% (up to 0.65 eV), which closed under a fifth of that difference. A second search, twice as hard and from another seed, ended over 0.05 eV a cell above or below the first in 3 of 78 plain overlayers, and in 33 of 76 rebuilt layers. Those 33 differed by a median 3% of the mean reaction energy (0.04 eV), and four by over 10%. On the same structures and one k-point, VASP differed from our DFT code by a mean 0.7% in both 173 reaction energies (0.01 eV) and 100 removal energies (0.03 eV). Lower structures can still have been missed. A rebuilt layer's shift of levels depends on the structure that its search ended in, which all the methods share. In 76 such layers a second search moved it by a mean 22% (0.24 eV) in r²SCAN+rVV10, and by up to 2 eV, with a change of sign. It moved 78 plain overlayers' shifts by a mean 4%, and seven of those by 0.05 to 0.5 eV.", "lowest_structure_in_r²SCAN+rVV10": "Back bonds broken in the cell, besides those of the atoms that were exchanged: 1. Added atoms that lie beneath a neighbour: 4. Atoms other than H, N, O, S and halogens that lie over 1.2 Å from the starting places that they best match: 1 Sn (up to 4.7 Å; 1 lifted by over 1.5 Å, and at most 3.0).", "reaction_energies_eV (negative is downhill)": [{"reaction": "O(surface) + 2 HF(g) → 2 F(surface) + H₂O(g)", "mean_from_the_starting_surface": {"r²SCAN+rVV10": -1.35, "RPBE": -0.9, "rev-vdW-DF2": -1.07, "HSE06": -1.12}, "methods_on_its_sign": "they agree", "mean_from_6_to_9_in_the_cell": {"r²SCAN+rVV10": -0.35, "RPBE": -0.34, "rev-vdW-DF2": -0.26, "HSE06": -0.26}}, {"reaction": "O(surface) + F₂(g) → 2 F(surface) + 1/2 O₂(g)", "mean_from_the_starting_surface": {"r²SCAN+rVV10": -4.49, "RPBE": -3.93, "rev-vdW-DF2": -4.06, "HSE06": -4.32}, "methods_on_its_sign": "they agree"}], "taking_off_an_atom": {"about": "The energy to take one atom of the surface into the gas, alone or with ligands from within 5 Å. PET-MAD-S ranked up to 12 unlike atoms that have enough within that reach, mostly with only their own and the nearest others, and DFT relaxed what the easiest of those left behind. That had no further search, so each value is an upper bound on its reaction's energy in this cell. A lone atom was taken from a modified site. Bonds and moves are net changes, since a like atom can drop into the hole. Only these products were tried.", "from_this_surface": [{"leaves_as": "SnF₄(g)", "its_unpaired_electrons_in_r²SCAN+rVV10": 0, "energy_eV": {"r²SCAN+rVV10": 2.36, "RPBE": 0.75, "rev-vdW-DF2": 1.74, "HSE06": 1.56}, "methods_on_the_sign": "they agree", "bonds_cut": {"Sn–F": 3}, "its_ligands": "It had 4 of its 4 ligands already.", "atoms_tried": 12, "largest_move_of_the_rest_Å": 0.66}]}, "the_modified_layer": {"about": "All in r²SCAN+rVV10, as means over each group. For the surface's own atoms, two numbers are the values before and after the modification. Bonds are judged by distance. A back bond joins two of the starting surface's atoms, other than H and terminal groups, and counts as broken once it's 25% longer or another atom has gone into it. ICOHP (more negative for a stronger covalent bond, and not a bond energy) and the bond order ICOBI come from our DFT code's own, still provisional projection, and compare only between bonds of the same elements. Bader's charges are left out where their basins are in doubt. Löwdin's depend on the projection, and show only trends.", "added_atoms": [{"atoms": "8 F, bonded to 1 Sn", "height_over_those_Å": 1.39, "Bader_charge_e": -0.69, "Löwdin_charge_e": -0.5, "F–Sn": {"length_Å": 1.89, "ICOHP_eV": -6.26, "ICOBI": 0.63}}, {"atoms": "6 F, bonded to 2 Sn", "height_over_those_Å": 0.83, "Bader_charge_e": -0.73, "Löwdin_charge_e": -0.47, "F–Sn": {"length_Å": 2.078, "range_Å": [2.01, 2.16], "ICOHP_eV": -3.76, "ICOBI": 0.34}}, {"atoms": "4 F, bonded to 2 Sn, with at least one of those over 0.6 Å above it", "height_over_those_Å": 0.26, "Bader_charge_e": -0.74, "Löwdin_charge_e": -0.48, "F–Sn": {"length_Å": 2.085, "range_Å": [2.0, 2.23], "ICOHP_eV": -3.8, "ICOBI": 0.34}}], "lowest_and_highest_added_atom_over_the_starting_top_Å": [-2.67, 2.69], "mean_distance_to_the_nearest_like_added_atom_Å": {"F": 2.82}, "the_surface's_atoms": [{"atoms": "3 Sn, bonded to 1 F of the added atoms", "rise_Å": 0.08, "Bader_charge_e": [2.56, 2.66], "change_of_Löwdin_charge_e": 0.05, "back_bonds_an_atom": {"before": 5.3, "kept": 5.0, "lost_in_the_exchange": 0.3}, "kept_back_bonds": {"to": "O", "length_Å": [2.048, 2.063], "ICOHP_eV": [-4.85, -4.67], "ICOBI": [0.538, 0.489]}}, {"atoms": "8 Sn, bonded to 2 F of the added atoms", "rise_Å": -0.07, "Bader_charge_e": [2.55, 2.68], "change_of_Löwdin_charge_e": 0.11, "back_bonds_an_atom": {"before": 5.5, "kept": 4.0, "lost_in_the_exchange": 1.5}, "kept_back_bonds": {"to": "O", "length_Å": [2.084, 2.047], "ICOHP_eV": [-4.45, -4.88], "ICOBI": [0.488, 0.513]}}, {"atoms": "1 Sn, bonded to 3 F of the added atoms", "rise_Å": -0.08, "Bader_charge_e": [2.57, 2.72], "change_of_Löwdin_charge_e": 0.19, "back_bonds_an_atom": {"before": 6.0, "kept": 3.0, "lost_in_the_exchange": 3.0}, "kept_back_bonds": {"to": "O", "length_Å": [2.128, 2.06], "ICOHP_eV": [-3.92, -4.79], "ICOBI": [0.4, 0.507]}}, {"atoms": "1 lifted Sn, bonded to 6 F of the added atoms", "rise_Å": 3.0, "Bader_charge_e": [2.57, 2.79], "change_of_Löwdin_charge_e": 0.38, "back_bonds_an_atom": {"before": 6.0, "kept": 0.0, "broken": 1.0, "lost_in_the_exchange": 5.0}}], "broken_back_bonds_in_the_cell": 1}, "levels_eV": {"about": "The edges are the highest filled and lowest empty levels on the mesh, from the vacuum over the top face. The whole slab's are often states of its untreated back, so the upper half's take only levels with a third or more of their weight above about the starting slab's middle, and can jump by 1 eV or more as a level crosses that share. They are a thin slab's, which may be surface states, and aren't the bulk's ionisation energy or electron affinity.", "edges": {"r²SCAN+rVV10": {"before": {"whole_slab": [-7.85, -6.41], "upper_half": [-7.85, -6.41]}, "after": {"whole_slab": [-9.89, -8.37], "upper_half": [-10.06, -7.65]}}, "HSE06": {"before": {"whole_slab": [-8.66, -6.23], "upper_half": [-8.66, -6.23]}, "after": {"whole_slab": [-10.78, -8.26], "upper_half": [-11.0, -7.5]}}}, "rise_of_the_vacuum_level_over_the_held_atoms'_potential": {"r²SCAN+rVV10": 2.05, "RPBE": 2.08, "rev-vdW-DF2": 2.02, "HSE06": 2.12}}, "other_structures": {"others_that_r²SCAN+rVV10_relaxed_to_within_0.01_to_0.2_eV_a_cell": 4, "some_with_other_sites_or_bonds (which needn't be the next lowest)": [{"r²SCAN+rVV10_energy_above_this_one_eV_a_cell": 0.07, "added_atoms": "9 F bonded to 2 Sn; 7 F bonded to 1 Sn; 2 F bonded to 2 Sn, with at least one of those over 0.6 Å above it. Broken bonds of the surface's own: 0. New ones: 1."}, {"r²SCAN+rVV10_energy_above_this_one_eV_a_cell": 0.64, "added_atoms": "9 F bonded to 1 Sn; 9 F bonded to 2 Sn. Broken bonds of the surface's own: 0. New ones: 2."}]}, "structure": {"about": "Relaxed in r²SCAN+rVV10, in Cartesian Å, and without its 78 deepest atoms.", "cell": [[11.709, 0.0, 0.0], [4.018, 10.997, 0.0], [0.0, 0.0, 32.0]], "added": ["F 7.06 9.51 17.57", "F 9.89 8.68 17.55", "F 7.77 6.56 17.25", "F 9.83 2.62 15.40", "F 3.35 6.36 15.39", "F 6.51 8.09 15.37", "F 7.11 0.72 15.36", "F 12.50 4.69 15.36", "F 8.65 9.85 15.34", "F 9.57 7.33 15.22", "F 13.33 9.26 14.98", "F 0.06 0.04 14.84", "F 2.63 1.82 14.78", "F 5.26 3.66 14.77", "F 7.88 5.47 14.72", "F 13.05 6.54 13.34", "F 10.57 9.94 13.30", "F 13.20 9.14 12.22"], "others": ["Sn 8.24 8.30 16.72", "Sn 14.40 10.04 13.64", "O 6.48 10.25 13.54", "O 3.94 8.40 13.52", "Sn 9.80 2.74 13.51", "Sn 3.39 6.38 13.50", "O 5.08 1.06 13.50", "O 10.36 4.75 13.49", "Sn 7.19 0.93 13.48", "Sn 12.41 4.55 13.48", "O 7.73 2.91 13.47", "Sn 3.94 2.74 13.47", "Sn 1.29 0.90 13.46", "O 5.45 6.23 13.45", "Sn 6.61 4.58 13.44", "O 11.88 2.55 13.43", "Sn 9.28 6.48 13.43", "Sn 5.98 8.22 13.43", "O 2.80 4.38 13.41", "O 9.24 0.71 13.38", "Sn 8.52 10.09 13.35", "O 8.01 8.12 13.22", "O 3.99 10.92 12.27", "O 10.55 7.32 12.23", "O 5.27 3.64 12.22", "O 2.65 1.78 12.22", "O 7.91 5.50 12.21", "O 3.33 6.42 11.43", "O 9.79 2.75 11.42", "O 7.14 0.92 11.42", "O 12.41 4.58 11.41", "O 5.92 8.27 11.37", "O 8.54 10.13 11.34", "Sn 10.49 7.33 10.27", "Sn 15.71 10.98 10.22", "O 12.27 1.96 10.20", "Sn 7.88 5.50 10.19", "Sn 5.25 3.67 10.19", "Sn 2.62 1.82 10.19", "O 9.64 0.13 10.19", "O 3.19 3.81 10.18", "Sn 13.09 9.15 10.18", "O 5.81 5.65 10.17", "O 7.30 3.52 10.16", "O 6.06 10.84 10.16", "O 11.06 9.33 10.16", "O 3.43 9.00 10.15", "O 4.68 1.69 10.14", "O 12.56 7.19 10.14", "O 8.42 7.49 10.11", "O 9.92 5.34 10.10", "Sn 8.48 1.84 10.10", "Sn 2.01 5.50 10.09", "Sn 11.10 3.66 10.08", "Sn 4.62 7.32 10.07", "Sn 5.87 0.01 10.04", "Sn 7.25 9.15 10.03"]}, "beyond_DFT": {"method": "The RPA is exact exchange and the random-phase approximation's correlation on PBEsol's orbitals, in our DFT code, as single points without spin on the r²SCAN+rVV10 structures, and rSE adds renormalised single excitations. The slabs have one shifted k-point, or 2×2 where that needed a large correction, and 10 Å or more of vacuum, and the response a cutoff of 200 eV, with our DFT code's own corrections for the mesh and that cutoff. A 2×2 mesh moved three such energies by at most 2%, and six with large corrections by 1 to 22% (about 0.02 eV at most). 400 eV moved three on Si(100) by about 1%. These values haven't been checked against measurements.", "k_mesh": "1×1", "reaction": "O(surface) + 2 HF(g) → 2 F(surface) + H₂O(g)", "mean_from_the_starting_surface_eV": {"RPA": -1.04, "RPA+rSE": -1.21}}, "run_times": ["r²SCAN+rVV10 relaxation of the starting surface in our DFT code, with other functionals' single points (144 atoms): 1,096 s on 16 vCPUs (AMD EPYC).", "r²SCAN+rVV10 relaxations of a gas in our DFT code, with other functionals' single points, 5 runs (2 to 5 atoms): 143 to 1,851 s each on 8 vCPUs (AMD EPYC, Intel Xeon).", "relaxations with the treatment undone, on the learned potential PET-MAD-S (1.6): 150 s on 16 vCPUs (Intel Xeon).", "HSE06 single points in our DFT code, from r²SCAN+rVV10's states (144 atoms): 2,772 s on 32 vCPUs (AMD EPYC 9755).", "basin hopping on the learned potentials PET-MAD-XS and PET-MAD-S (1.6), 2 runs (153 atoms): 6,011 to 10,587 s each on 16 vCPUs (AMD EPYC, Intel Xeon).", "random changes to structures, with no calculation: 16 s on 4 vCPUs (Intel Xeon).", "relaxations with a learned potential, and not DFT, 2 runs (153 atoms): 5 to 26 s each on one shared H100.", "r²SCAN+rVV10 relaxations of a coverage's candidates in our DFT code, with other functionals' single points (153 atoms): 13,670 s on 16 vCPUs (Intel Xeon).", "r²SCAN+rVV10 relaxations of the surfaces that products leave behind, in our DFT code, with other functionals' single points (148 atoms): 2,178 s on 16 vCPUs (Intel Xeon).", "HSE06 single points in our DFT code, from r²SCAN+rVV10's states (153 atoms): 100 s on one H100.", "the RPA on PBEsol's orbitals, in our DFT code, 3 runs (3 to 153 atoms): 14 to 95 s each on one H100.", "the RPA on PBEsol's orbitals, in our DFT code (2 atoms): 10 s on one H200."]}